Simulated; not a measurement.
{"series": "AlN with n Ca on cation sites and n Ti on cation sites, in a cell of 48 formula units, as a film at 0% strain", "what_changes": "the number n", "about": "These values are gathered from the members' own records, and the series may have further members that aren't given here. A pair of members is compared in the methods that have both. The methods disagree on it if two put it in opposite orders, each by more than any stated margin, and it's otherwise too close to tell if one is within that margin. Signs are counted likewise. A percentage is null where the mean size is within the margin. Agreement between methods doesn't show that they're right.", "quantities": [{"quantity": "the wurtzite phase's gap, in eV", "methods_and_checks": ["DFT, from structures that the learned potential PET-MAD proposed. Each semilocal functional has its own relaxations, and any other method is a single point on those of r²SCAN+rVV10. A film is a bulk cell, strained from its own composition's stress-free wurtzite phase. The gap counts a defect's level. The nearest checks against measurements follow. The HSE06 gap, against AlScN, AlBN, AlYN and ZnMgO films: 12% off on 13 values (mark 10%); the changes are 39% off; 7 of 8 go the right way. This missed our marks."], "members": [{"member": "n = 0 (Al48N48)", "r²SCAN+rVV10": 4.89, "r²SCAN": 4.9, "PBEsol": 4.11, "LDA": 4.42, "HSE06": 5.63, "G₀W₀@r²SCAN": 6.42}, {"member": "n = 4 (Al40Ca4Ti4N48)", "r²SCAN+rVV10": 1.99, "r²SCAN": 1.99, "PBEsol": 1.73, "LDA": 1.71, "HSE06": 2.96}, {"member": "n = 8 (Al32Ca8Ti8N48)", "r²SCAN+rVV10": 1.61, "r²SCAN": 1.62, "PBEsol": 1.36, "LDA": 1.33, "HSE06": 2.48}], "agreement": {"margin": 0.03, "all methods": {"on_each_member's_sign": {"agree": 3, "disagree": 0}, "on_each_pair's_order": {"agree": 3, "disagree": 0}}, "r²SCAN against r²SCAN+rVV10": {"on_each_member's_sign": {"agree": 3, "disagree": 0}, "on_each_pair's_order": {"agree": 3, "disagree": 0}, "mean_difference": 0.00667, "mean_absolute_difference_as_percent_of_the_mean_size": 0.2, "mean_absolute_difference_in_changes_between_members_as_percent_of_their_mean_size": 0.3}, "PBEsol against r²SCAN+rVV10": {"on_each_member's_sign": {"agree": 3, "disagree": 0}, "on_each_pair's_order": {"agree": 3, "disagree": 0}, "mean_difference": -0.43, "mean_absolute_difference_as_percent_of_the_mean_size": 15.2, "mean_absolute_difference_in_changes_between_members_as_percent_of_their_mean_size": 16.2}, "LDA against r²SCAN+rVV10": {"on_each_member's_sign": {"agree": 3, "disagree": 0}, "on_each_pair's_order": {"agree": 3, "disagree": 0}, "mean_difference": -0.343, "mean_absolute_difference_as_percent_of_the_mean_size": 12.1, "mean_absolute_difference_in_changes_between_members_as_percent_of_their_mean_size": 5.8}, "HSE06 against r²SCAN+rVV10": {"on_each_member's_sign": {"agree": 3, "disagree": 0}, "on_each_pair's_order": {"agree": 3, "disagree": 0}, "mean_difference": 0.86, "mean_absolute_difference_as_percent_of_the_mean_size": 30.4, "mean_absolute_difference_in_changes_between_members_as_percent_of_their_mean_size": 7.0}}}, {"quantity": "the barrier to uniform reversal by the layered hexagonal structure, in meV per formula unit", "methods_and_checks": ["DFT, from structures that the learned potential PET-MAD proposed. Each semilocal functional has its own relaxations, and any other method is a single point on those of r²SCAN+rVV10. A film is a bulk cell, strained from its own composition's stress-free wurtzite phase. A barrier is its top over the starting state, so it leaves out the larger climb from any lower structure on the way. Barriers have no measured values. The nearest checks against measurements follow, for r²SCAN+rVV10. The steepest slope of a uniform reversal's energy against its polarisation, in stress-free cells, against alloy films' coercive fields: 4.0 times as large on 9 values (mark 50%). This missed our marks. In clamped AlScN it's 6 times. Films switch by nuclei and moving walls. That slope's relative changes, against those of coercive fields: the changes are 39% off; 12 of 14 go the right way. This met our marks."], "members": [{"member": "n = 0 (Al48N48)", "r²SCAN+rVV10": 434.9, "r²SCAN": 440.3, "PBEsol": 397.0, "LDA": 405.3, "HSE06": 431.1, "RPA@r²SCAN": 435.8}, {"member": "n = 4 (Al40Ca4Ti4N48)", "r²SCAN+rVV10": 366.8, "r²SCAN": 373.2, "PBEsol": 322.0, "LDA": 323.7, "HSE06": 364.1}, {"member": "n = 8 (Al32Ca8Ti8N48)", "r²SCAN+rVV10": 334.7, "r²SCAN": 343.7, "PBEsol": 289.6, "LDA": 285.9, "HSE06": 337.0}], "agreement": {"margin": 2.0, "all methods": {"on_each_member's_sign": {"agree": 3, "disagree": 0}, "on_each_pair's_order": {"agree": 3, "disagree": 0}}, "r²SCAN against r²SCAN+rVV10": {"on_each_member's_sign": {"agree": 3, "disagree": 0}, "on_each_pair's_order": {"agree": 3, "disagree": 0}, "mean_difference": 6.93, "mean_absolute_difference_as_percent_of_the_mean_size": 1.8, "mean_absolute_difference_in_changes_between_members_as_percent_of_their_mean_size": 3.6}, "PBEsol against r²SCAN+rVV10": {"on_each_member's_sign": {"agree": 3, "disagree": 0}, "on_each_pair's_order": {"agree": 3, "disagree": 0}, "mean_difference": -42.6, "mean_absolute_difference_as_percent_of_the_mean_size": 11.2, "mean_absolute_difference_in_changes_between_members_as_percent_of_their_mean_size": 7.2}, "LDA against r²SCAN+rVV10": {"on_each_member's_sign": {"agree": 3, "disagree": 0}, "on_each_pair's_order": {"agree": 3, "disagree": 0}, "mean_difference": -40.5, "mean_absolute_difference_as_percent_of_the_mean_size": 10.7, "mean_absolute_difference_in_changes_between_members_as_percent_of_their_mean_size": 19.2}, "HSE06 against r²SCAN+rVV10": {"on_each_member's_sign": {"agree": 3, "disagree": 0}, "on_each_pair's_order": {"agree": 3, "disagree": 0}, "mean_difference": -1.4, "mean_absolute_difference_as_percent_of_the_mean_size": 0.8, "mean_absolute_difference_in_changes_between_members_as_percent_of_their_mean_size": 6.1}}}, {"quantity": "the barrier on the lowest free path found, in meV per formula unit", "methods_and_checks": ["DFT, from structures that the learned potential PET-MAD proposed. Each semilocal functional has its own relaxations, and any other method is a single point on those of r²SCAN+rVV10. A film is a bulk cell, strained from its own composition's stress-free wurtzite phase. A barrier is its top over the starting state, so it leaves out the larger climb from any lower structure on the way. On a free path the rows of atoms needn't reverse in step, so its barrier depends on the cell's size. The main method is r²SCAN+rVV10. The other methods have only the saddle that is highest in the main one. Barriers have no measured values. The nearest checks against measurements follow, for r²SCAN+rVV10. The steepest slope of a uniform reversal's energy against its polarisation, in stress-free cells, against alloy films' coercive fields: 4.0 times as large on 9 values (mark 50%). This missed our marks. In clamped AlScN it's 6 times. Films switch by nuclei and moving walls. That slope's relative changes, against those of coercive fields: the changes are 39% off; 12 of 14 go the right way. This met our marks."], "members": [{"member": "n = 0 (Al48N48)", "r²SCAN+rVV10": 95.9, "r²SCAN": 92.2, "PBEsol": 93.6, "LDA": 97.3, "HSE06": 93.0}, {"member": "n = 4 (Al40Ca4Ti4N48)", "r²SCAN+rVV10": 82.1, "r²SCAN": 78.7, "PBEsol": 78.5, "LDA": 81.7, "HSE06": 78.5}, {"member": "n = 8 (Al32Ca8Ti8N48)", "r²SCAN+rVV10": 52.0, "r²SCAN": 49.9, "PBEsol": 49.9, "LDA": 51.3, "HSE06": 48.7}], "agreement": {"margin": 2.0, "all methods": {"on_each_member's_sign": {"agree": 3, "disagree": 0}, "on_each_pair's_order": {"agree": 3, "disagree": 0}}, "r²SCAN against r²SCAN+rVV10": {"on_each_member's_sign": {"agree": 3, "disagree": 0}, "on_each_pair's_order": {"agree": 3, "disagree": 0}, "mean_difference": -3.07, "mean_absolute_difference_as_percent_of_the_mean_size": 4.0, "mean_absolute_difference_in_changes_between_members_as_percent_of_their_mean_size": 3.6}, "PBEsol against r²SCAN+rVV10": {"on_each_member's_sign": {"agree": 3, "disagree": 0}, "on_each_pair's_order": {"agree": 3, "disagree": 0}, "mean_difference": -2.67, "mean_absolute_difference_as_percent_of_the_mean_size": 3.5, "mean_absolute_difference_in_changes_between_members_as_percent_of_their_mean_size": 3.4}, "LDA against r²SCAN+rVV10": {"on_each_member's_sign": {"agree": 3, "disagree": 0}, "on_each_pair's_order": {"agree": 3, "disagree": 0}, "mean_difference": 0.1, "mean_absolute_difference_as_percent_of_the_mean_size": 1.1, "mean_absolute_difference_in_changes_between_members_as_percent_of_their_mean_size": 4.8}, "HSE06 against r²SCAN+rVV10": {"on_each_member's_sign": {"agree": 3, "disagree": 0}, "on_each_pair's_order": {"agree": 3, "disagree": 0}, "mean_difference": -3.27, "mean_absolute_difference_as_percent_of_the_mean_size": 4.3, "mean_absolute_difference_in_changes_between_members_as_percent_of_their_mean_size": 1.6}}}, {"quantity": "the polarisation that reverses by the layered hexagonal structure, in μC/cm²", "methods_and_checks": ["DFT, from structures that the learned potential PET-MAD proposed. Each semilocal functional has its own relaxations, and any other method is a single point on those of r²SCAN+rVV10. A film is a bulk cell, strained from its own composition's stress-free wurtzite phase. The nearest checks against measurements follow, for r²SCAN+rVV10. The polarisation, against the remanent one of AlScN, AlBN, AlYN, AlGdN, GaScN and ZnMgO films: 7% off on 15 values (mark 10%); the changes are 37% off; 6 of 6 go the right way. This met our marks."], "members": [{"member": "n = 0 (Al48N48)", "r²SCAN+rVV10": 134.9, "r²SCAN": 134.7, "PBEsol": 133.8, "LDA": 136.0}, {"member": "n = 4 (Al40Ca4Ti4N48)", "r²SCAN+rVV10": 126.8, "r²SCAN": 126.7, "PBEsol": 125.6, "LDA": 127.3}, {"member": "n = 8 (Al32Ca8Ti8N48)", "r²SCAN+rVV10": 118.8, "r²SCAN": 118.8, "PBEsol": 117.7, "LDA": 119.0}], "agreement": {"margin": 0.3, "all methods": {"on_each_member's_sign": {"agree": 3, "disagree": 0}, "on_each_pair's_order": {"agree": 3, "disagree": 0}}, "r²SCAN against r²SCAN+rVV10": {"on_each_member's_sign": {"agree": 3, "disagree": 0}, "on_each_pair's_order": {"agree": 3, "disagree": 0}, "mean_difference": -0.1, "mean_absolute_difference_as_percent_of_the_mean_size": 0.1, "mean_absolute_difference_in_changes_between_members_as_percent_of_their_mean_size": 1.2}, "PBEsol against r²SCAN+rVV10": {"on_each_member's_sign": {"agree": 3, "disagree": 0}, "on_each_pair's_order": {"agree": 3, "disagree": 0}, "mean_difference": -1.13, "mean_absolute_difference_as_percent_of_the_mean_size": 0.9, "mean_absolute_difference_in_changes_between_members_as_percent_of_their_mean_size": 0.6}, "LDA against r²SCAN+rVV10": {"on_each_member's_sign": {"agree": 3, "disagree": 0}, "on_each_pair's_order": {"agree": 3, "disagree": 0}, "mean_difference": 0.6, "mean_absolute_difference_as_percent_of_the_mean_size": 0.5, "mean_absolute_difference_in_changes_between_members_as_percent_of_their_mean_size": 5.6}}}]}